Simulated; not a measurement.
{"formula": "Ti3O5", "space_group": "C2/m", "property": "a calculation that gave no result", "of": {"calculation": "magnetocrystalline anisotropy", "settings": {"functional": "r2SCAN", "self-consistent": false}}, "method": {"name": "magnetocrystalline anisotropy, for the crystal as relaxed in r²SCAN+U (U = 1.4 eV on Ti)", "program": "dft"}, "notes": ["The remaining notes are on the crystal's structure and ground state.", "A real form can lie above another if it is made at high pressure or temperature. DFT can also misrank two forms, as r²SCAN puts rutile above anatase, and hcp Co above bcc.", "r²SCAN+U can choose the wrong magnetic order, or give one to a crystal that really has none.", "A U can give moments to a compound with one d electron that really has none, as it does the metal SrVO₃, and VO₂, whose ions really pair."], "caution": "The crystal's structure or ground state is in some doubt; see the notes after the results.", "structure": {"cell": {"a": 9.949, "b": 3.808, "c": 9.506, "beta": 91.58}, "sites": [["Ti", "4i", 0.0605, 0, 0.3579], ["Ti", "4i", 0.1336, 0, 0.0479], ["Ti", "4i", 0.2144, 0, 0.7318], ["O", "4i", 0.0465, 0, 0.8462], ["O", "4i", 0.1249, 0, 0.5631], ["O", "4i", 0.2467, 0, 0.2435], ["O", "4i", 0.3187, 0, 0.9384], ["O", "4i", 0.3991, 0, 0.6583]], "relaxed_in": "r²SCAN+U (U = 1.4 eV on Ti)", "starting_structure": "a measured one from the Crystallography Open Database"}, "ground_state": {"method": "r²SCAN+U", "program": "dft", "energy_above_hull_meV_per_atom": 16, "magnetic_order": "antiferromagnetic"}, "notes_on_the_results": {"notes": ["The anisotropy is not settled, since r²SCAN loses the gap that the crystal has in its ground state. The finest k-mesh has 240 points, with a smearing of 0.1 eV.", "The remaining notes are on the crystal's structure and ground state.", "The crystal lies 16 meV per atom above another structure of this formula, one from the Materials Project in space group C2/m too but with its atoms arranged differently."]}, "run_times": {"this_calculation": ["r²SCAN single point with force-theorem magnetic anisotropy, stopped by an error (16 atoms, 98 k-points, spin-polarised): 58 s on 16 vCPUs (AMD EPYC).", "r²SCAN single point, 4 runs (16 atoms, spin-polarised): from 35 s (98 k-points) to 75 s (240 k-points) on 16 vCPUs, summing to 3.3 min.", "pymatgen, Ewald sums of magnetic dipoles: 1 s on 4 vCPUs (AMD EPYC).", "Together these used 68 vCPU-minutes."]}}